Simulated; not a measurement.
{"formula": "Mg4IrPd2", "space_group": "R-3m", "property": "orbital make-up of the electronic states", "method": {"name": "r²SCAN, with Löwdin's projections of the states", "program": "our DFT code", "known_error": "In our tests on 61 crystals, our DFT code and VASP agreed within 0.05 eV on a centre and 1 point on a share nine times in ten, but another choice of orbitals often changes a share by 10 to 60% of itself, and typically moves a centre by 0.1 eV, or by 0.3 for an early metal's d and 0.7 for a metal's p."}, "notes": ["Our DFT code projects the states on free atoms' orbitals, made orthogonal by Löwdin's method, and our own script averages over energy, so counts and shares are approximate.", "A shell's centre is the mean energy of the middle 80% of its filled states, over all its element's atoms, and its marks are the means around their 10% and 90% points. Its count includes its share of the bonds, so a formally empty shell has one too.", "Energies are from the Fermi level, and states are counted down to −12 eV. A shell may have gaps between its marks, so its centre is a mean and needn't be a level. Weight in a distant band can pull a mark far out, and the centre too.", "Densities of states are of both spins, and are converged to about 5%, except beside narrow peaks and in dips. Those at the Fermi level are averaged over about 0.1 eV, so beside a steep edge they take in its tail.", "These states are calculated without spin–orbit coupling, which would split Ir 5d."], "caution": "Some of these results are doubtful; see the notes after them.", "structure": {"cell": {"a": 4.462, "c": 21.124}, "sites": [["Mg", "6c", 0, 0, 0.1262], ["Mg", "6c", 0, 0, 0.3783], ["Ir", "3a", 0, 0, 0], ["Pd", "6c", 0, 0, 0.2533]], "relaxed_in": "r²SCAN", "starting_structure": "a calculated one from the Alexandria database"}, "values": {"filled_shells": {"Ir 5d": {"electrons_per_atom": 8.7, "centre_eV": -2.08, "lower_mark_eV": -4.0, "upper_mark_eV": -1.0}, "Pd 4d": {"electrons_per_atom": 9.7, "centre_eV": -3.2, "lower_mark_eV": -4.2, "upper_mark_eV": -1.8}}, "states_at_the_fermi_level_per_eV_per_atom": 0.32, "mean_states_per_eV_per_atom_in_ranges_from_the_fermi_level": {"−1.5 to 0 eV": 0.6, "−0.3 to 0 eV": 0.26, "0 to 0.3 eV": 0.39, "0 to 1.5 eV": 0.35}, "shares_at_the_fermi_level_percent": {"Ir 5d": 21, "Pd 4d": 8, "the rest": 71}, "states_at_the_fermi_level_per_eV_per_atom_of_its_element": {"Ir 5d": 0.47, "Pd 4d": 0.093}}, "ground_state": {"method": "r²SCAN", "program": "our DFT code", "energy_above_hull_meV_per_atom": 96, "magnetic_order": "none"}, "notes_on_the_results": {"notes": ["Within 1.5 eV of the Fermi level the density of states, per eV and atom and averaged over about 0.1 eV, is highest (1.31) at the lower end of that range. Within 1.5 eV of the Fermi level it is lowest (0.19) at the upper end of that range.", "The rest of the states lies in shells that aren't named, such as most elements' outer s, or in no orbital, as between the atoms. At the Fermi level it is so large that the named shells are a poor description. Most metals' empty p shells aren't projected on, so their neighbours' counts and shares take in part of that weight."]}, "run_times": {"this_property": ["Our DFT code, r²SCAN single point with density of states (7 atoms, 9×9×9 k-mesh, 17×17×17 k-mesh for the density of states): 16 s on 16 vCPUs (AMD EPYC)."]}}